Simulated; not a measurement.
{"formula": "BaTiNb2O8", "space_group": "C2/m", "property": "Bader charges", "method": {"name": "r²SCAN, with Bader's analysis of the density", "program": "our DFT code", "known_error": "In our tests on over 100 crystals, our DFT code's and VASP's mean charges of an element differed by 0.01 e in the median, and by about 0.3 e at most, in perchlorates, where our DFT code's match a calculation with all the electrons."}, "notes": ["Sites are numbered by element in the order of the structure's list, and are given only where an element's atoms differ by 0.05 e or more.", "A Bader charge is not an oxidation state: in a salt it's usually smaller, and in an alloy it also counts how the atoms share the space.", "Our own script averages the atoms' charges, and gives any maximum of the density on a bond between two like atoms of a non-metal or metalloid to those atoms.", "The remaining notes are on the crystal's structure and ground state.", "In a wide-gap oxide of Ti, V, Nb, Ta, Mo or W, the gap in r²SCAN is typically 0 to 15% below the measured edge of absorption, by our tests."], "values": {"mean_charges_e": {"Ba": 1.69, "Ti": 2.42, "Nb": 2.7, "O": -1.19}, "charges_of_unlike_sites_e": {"O1": -1.15, "O2": -1.15, "O3": -1.23}, "mean_basin_volumes_Å3": {"Ba": 26.0, "Ti": 6.8, "Nb": 11.8, "O": 17.4}}, "structure": {"cell": {"a": 8.95, "b": 5.871, "c": 7.594, "beta": 92.57}, "sites": [["Ba", "2a", 0, 0, 0], ["Ti", "2c", 0, 0, 0.5], ["Nb", "4i", 0.3693, 0, 0.7042], ["O", "4i", 0.2128, 0, 0.5383], ["O", "4i", 0.3032, 0, 0.9228], ["O", "8j", 0.0153, 0.2337, 0.3149]], "relaxed_in": "r²SCAN", "starting_structure": "a calculated one from the Alexandria database"}, "ground_state": {"method": "r²SCAN", "program": "our DFT code", "energy_above_hull_meV_per_atom": 122, "magnetic_order": "none"}, "run_times": {"this_property": ["Our DFT code, r²SCAN single point with Bader charges (12 atoms, 196 k-points): 24 s on 4 vCPUs (AMD EPYC)."]}}